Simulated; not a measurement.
{"formula": "Sb2O3", "space_group": "Pccn", "property": "electric field gradients and quadrupole couplings", "method": {"name": "r²SCAN", "program": "dft", "known_error": "In our tests on 74 crystals, 83 quadrupole couplings of various elements lay typically 10% from the measured ones, and within 25% four times in five, though small ones can be far off."}, "notes": ["The gradients are for atoms at rest. Vzz is the tensor's principal value of largest size. A coupling is the size of eQVzz/h, for the isotope's tabulated quadrupole moment Q (Stone, IAEA, INDC(NDS)-0833, 2021). A site's number counts its element's sites in the structure's order.", "Spin–orbit coupling is left out, which can move the gradients at and beside Sb. In our tests it moved some heavy elements' by next to nothing, and Bi's in Bi₂Se₃ by over half.", "The remaining notes are on the crystal's structure and ground state.", "The gap in r²SCAN is typically 20 to 30% too narrow, by our tests."], "caution": "Some of these results are doubtful; see the notes after them.", "structure": {"cell": {"a": 5.029, "b": 12.519, "c": 5.438}, "sites": [["Sb", "8e", 0.0465, 0.1274, 0.1786], ["O", "4c", 0.25, 0.25, 0.5247], ["O", "8e", 0.152, 0.0592, 0.8567]], "relaxed_in": "r²SCAN", "starting_structure": "a measured one from the Crystallography Open Database"}, "values": {"sites": {"Sb": {"Vzz_1e21_V_per_m2": -37.8, "asymmetry": 0.36, "Vzz_axis": "at 52° to its shortest bond (to O)", "isotope": "121Sb", "quadrupole_coupling_size_MHz": 496, "highest_NQR_line_MHz": 145}, "O1": {"Vzz_1e21_V_per_m2": 7.27, "asymmetry": 0.15, "isotope": "17O", "quadrupole_coupling_size_MHz": 4.5, "highest_NQR_line_MHz": 1.34}, "O2": {"Vzz_1e21_V_per_m2": 8.47, "asymmetry": 0.92, "isotope": "17O", "quadrupole_coupling_size_MHz": 5.24, "highest_NQR_line_MHz": 1.4}}}, "ground_state": {"method": "r²SCAN", "program": "dft", "energy_above_hull_meV_per_atom": 0, "magnetic_order": "none"}, "notes_on_the_results": {"notes": ["By Löwdin's projections, Sb's p orbital along the axis of Vzz holds 0.88 electrons, and the two across it 0.53 each on average. These counts move charge from anions to cations, so they compare only between sites with like neighbours, and to about 0.03 electron. In our tests such counts followed large changes of a gradient, but not always those of about 10%.", "Where the asymmetry is near 1, Vzz's sign and axis say little.", "The remaining notes are on the crystal's structure and ground state.", "The crystal's relaxation moved far from the starting structure."]}, "run_times": {"this_property": ["r²SCAN single point with electric field gradients (20 atoms, 120 k-points): 19 s on 4 vCPUs (AMD EPYC).", "r²SCAN single point (20 atoms, 120 k-points): 32 s on 4 vCPUs (AMD EPYC).", "Together these used 3.4 vCPU-minutes."]}}